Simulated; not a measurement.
{"formula": "Y2Rh3Al5", "space_group": "Cmc2_1", "property": "Bader charges", "method": {"name": "r²SCAN, with Bader's analysis of the density", "program": "our DFT code", "known_error": "In our tests on over 100 crystals, our DFT code's and VASP's mean charges of an element differed by 0.01 e in the median, and by about 0.3 e at most, in perchlorates, where our DFT code's match a calculation with all the electrons."}, "notes": ["Sites are numbered by element in the order of the structure's list, and are given only where an element's atoms differ by 0.05 e or more.", "A Bader charge is not an oxidation state: in a salt it's usually smaller, and in an alloy it also counts how the atoms share the space.", "Our own script averages the atoms' charges, and gives any maximum of the density on a bond between two like atoms of a non-metal or metalloid to those atoms.", "Electrons between the atoms, as in an electride, count as an atom's unless the density has a maximum there."], "structure": {"cell": {"a": 4.237, "b": 24.727, "c": 6.751}, "sites": [["Y", "4a", 0, 0.0236, 0], ["Y", "4a", 0, 0.3248, 0.0705], ["Rh", "4a", 0, 0.1091, 0.755], ["Rh", "4a", 0, 0.2708, 0.5905], ["Rh", "4a", 0, 0.4513, 0.7867], ["Al", "4a", 0, 0.0988, 0.3774], ["Al", "4a", 0, 0.2067, 0.8911], ["Al", "4a", 0, 0.2134, 0.2831], ["Al", "4a", 0, 0.3707, 0.5358], ["Al", "4a", 0, 0.4447, 0.1685]], "relaxed_in": "r²SCAN", "starting_structure": "a calculated one from the Alexandria database"}, "values": {"mean_charges_e": {"Y": 1.63, "Rh": -3.21, "Al": 1.27}, "charges_of_unlike_sites_e": {"Rh1": -2.88, "Rh2": -3.76, "Rh3": -2.98, "Al1": 1.05, "Al2": 1.55, "Al3": 1.16, "Al4": 1.33, "Al5": 1.27}, "mean_basin_volumes_Å3": {"Y": 14.8, "Rh": 31.3, "Al": 10.7}}, "ground_state": {"method": "r²SCAN", "program": "our DFT code", "energy_above_hull_meV_per_atom": 104, "magnetic_order": "none"}, "run_times": {"this_property": ["Our DFT code, r²SCAN single point with Bader charges (20 atoms, 336 k-points): 49 s on 16 vCPUs (Intel Xeon)."]}}